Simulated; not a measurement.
{"formula": "Mg2PoS", "space_group": "I-42d", "property": "spin–orbit splittings at the band edges", "method": {"name": "r²SCAN with spin–orbit coupling", "program": "dft", "known_error": "In our tests on 11 semiconductors with no atom heavier than tellurium, r²SCAN's split-off energies were typically 5% under the measured ones (in Carrier and Wei, arXiv:cond-mat/0403409), while its gaps are usually too narrow, and its spin splittings have had only one test against measurement (Sakano et al., arXiv:1205.3005)."}, "notes": ["The bands, and so the gap, were made self-consistent with spin–orbit coupling, with no atom moved.", "The remaining notes are on the crystal's structure and ground state.", "Nearly all the compounds of Po from which the hull is built are copies of like elements' compounds, so a missing competing phase is likelier than usual.", "Without spin–orbit coupling, the gap in r²SCAN+rVV10 of a compound of Pb, Bi or Po can be far wider than the real one, as it is in PbTe and Bi₂Te₃.", "With spin–orbit coupling a gap in r²SCAN+rVV10 is usually too narrow, so it needn't be nearer the real one than the gap without."], "values": {"r²SCAN_gap_without_the_coupling_eV": 2.25, "r²SCAN_gap_with_the_coupling_eV": 1.86, "valence_top_at": "Γ", "conduction_bottom_at": "Γ", "valence_spin_splitting_meV": 0, "valence_spin_splitting_coefficient_α_eV_Å": "under 0.05", "conduction_spin_splitting_meV": 0, "conduction_spin_splitting_coefficient_α_eV_Å": "under 0.05"}, "structure": {"cell": {"a": 6.154, "c": 12.069}, "sites": [["Mg", "8d", 0.3035, 0.25, 0.125], ["Po", "4a", 0, 0, 0], ["S", "4b", 0, 0, 0.5]], "relaxed_in": "r²SCAN+rVV10", "starting_structure": "a guess, made by putting other elements into another crystal's structure, with its cell estimated from like compounds, by learned potentials and a fit to DFT's volumes"}, "ground_state": {"method": "r²SCAN+rVV10", "program": "dft", "energy_above_hull_meV_per_atom": 67, "magnetic_order": "none"}, "notes_on_the_results": {"notes": ["Without the coupling, the valence edge at Γ has three levels within 418 meV. With it, the second pair of levels there lies 319 meV lower than the first, and the third 1.43 eV lower. The closest fit to one threefold level has a split-off energy of 1.23 eV. That doesn't count as a value, since levels so far apart may be unrelated, and fit by chance.", "Without the coupling, the conduction edge isn't a threefold level that lies clear of the other bands, so it gets no split-off energy.", "Spins at the valence edge: the band's two branches lie within 1 meV of each other. Near Γ they have no splitting that is linear in k, or one with a coefficient under 0.05 eV Å. The fit gives about 0.028, which is too small to be resolved here.", "Spins at the conduction edge: the band's two branches lie within 1 meV of each other. Near Γ they have no splitting that is linear in k, or one with a coefficient under 0.05 eV Å."]}, "run_times": {"this_property": ["r²SCAN single point, 2 runs (8 atoms): 6 s (36 k-points) and 12 s (200 k-points) on 4 vCPUs (Intel Xeon).", "r²SCAN single point with band energies, 2 runs (8 atoms, 36 k-points): 10 s (bands at 11 k-points) and 19 s (bands at 49 k-points) on 4 vCPUs (Intel Xeon).", "r²SCAN+SOC single point with band energies (8 atoms, 36 k-points, with a search for the band edges over many further k-points): 96 s on 16 vCPUs (Intel Xeon).", "Together these used 29 vCPU-minutes."]}}